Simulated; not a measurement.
{"formula": "BiTiSbO6", "space_group": "P312", "property": "lattice thermal conductivity", "of": {"temperature_K": 300}, "method": {"name": "the phonons' Boltzmann equation with three-phonon, four-phonon and isotope scattering, and wave-like tunnelling between branches, on forces from r²SCAN", "program": "The DFT code, phono3py 4.13 and FourPhonon 1.3, with our own scripts for the force constants", "known_error": "In our test of r²SCAN near 300 K on 7 crystals with such strongly damped phonons, it was typically a factor of 1.4 from the measured value, and mostly too low. Our tests had no runs at half the displacements."}, "notes": ["The crystal is taken as perfectly ordered, and any mixing of its elements on one kind of site, as in a solid solution, would usually lower the conductivity, and greatly if their masses differ widely.", "The conductivity is a mean over directions, for the perfect lattice as it is at 0 K, whether or not that survives to this temperature.", "The force constants were fitted to the forces in 158 randomly displaced supercells, with Born charges found by perturbation theory with r²SCAN.", "The strongest bonds set the cubic forces' share, which says little of a loosely held atom.", "The carriers' medians are weighted by the heat that each mode carries, and that of the free path needn't be the product of the other two. These medians follow whichever modes still carry the heat, so more scattering can raise them.", "Branches are counted from the lowest at each wavevector.", "The phonons' mesh has 1,331 wavevectors, and a listed mode's share of the heat is that of all its equivalent wavevectors together. The modes nearest Γ also stand for the longer waves that the mesh misses, so their shares, and those of the lowest frequencies, depend on the mesh. The four-phonon rates are sampled at random, so the lifetime and share of a mode that is scattered mostly that way can be far off.", "Tunnelling between branches is in the conductivity, and is left out of the shares of the heat and of the medians.", "Wavevectors q are in the reciprocal axes of the conventional cell.", "The vibrations are calculated without spin–orbit coupling, which can shift them with such heavy atoms.", "The remaining notes are on the crystal's structure and ground state.", "With spin–orbit coupling a gap in r²SCAN is usually too narrow, so it needn't be nearer the real one than the gap without."], "caution": "Some of these results are doubtful; see the notes after them.", "values": {"conductivity_W_per_m_K": 1.8, "conductivity_by_axis_W_per_m_K": {"a": 1.8, "b": 1.8, "c": 1.8}, "isotopically_pure_conductivity_W_per_m_K": 1.8, "conductivity_in_100_nm_grains_W_per_m_K": 1.7, "conductivity_by_axis_within_one_100_nm_grain_W_per_m_K": {"a": 1.8, "b": 1.8, "c": 1.7}, "frequency_below_which_heat_is_carried_in_100_nm_grains_cm-1": {"50%": 114, "90%": 412}, "percent_of_heat_by_the_lowest_three_branches_in_100_nm_grains": 37, "lattice_thermal_diffusivity_mm2_per_s": 0.75, "isochoric_heat_capacity_MJ_per_m3_K": 2.43, "heat_carriers": {"median_free_path_nm": null, "median_speed_km_per_s": 2.0, "median_lifetime_ps": null, "percent_of_heat_capacity_that_carries_half_the_heat": null}, "frequency_below_which_heat_is_carried_cm-1": {"50%": 103, "90%": 393}, "percent_of_heat_by_frequency_cm-1": {"0 to 100": 49, "100 to 200": 18, "200 to 300": 15, "300 to 400": 8, "400 to 500": 3, "500 to 600": 4, "over 600": 3}, "percent_of_heat_by_branch": {"1": 12, "2": 17, "3": 11, "4": 11, "5": 3, "6": 4, "7 to 27": 42}, "modes_that_carry_the_most_heat": [{"branch": 2, "at": "q = (1/11, 0, 1/11)", "equivalent_wavevectors": 12, "frequency_cm-1": 27, "speed_km_per_s": 3.2, "lifetime_ps": null, "percent_of_heat": null}, {"branch": 1, "at": "q = (1/11, 0, 1/11)", "equivalent_wavevectors": 12, "frequency_cm-1": 25, "speed_km_per_s": 2.6, "lifetime_ps": null, "percent_of_heat": null}, {"branch": 3, "at": "q = (1/11, 0, 1/11)", "equivalent_wavevectors": 12, "frequency_cm-1": 51, "speed_km_per_s": 5.0, "lifetime_ps": null, "percent_of_heat": null}, {"branch": 2, "at": "q = (1/11, 0, 0)", "equivalent_wavevectors": 6, "frequency_cm-1": 23, "speed_km_per_s": 3.2, "lifetime_ps": null, "percent_of_heat": null}, {"branch": 2, "at": "q = (2/11, −1/11, 1/11)", "equivalent_wavevectors": 6, "frequency_cm-1": 35, "speed_km_per_s": 2.6, "lifetime_ps": null, "percent_of_heat": null}, {"branch": 3, "at": "q = (0, 0, 1/11)", "equivalent_wavevectors": 2, "frequency_cm-1": 30, "speed_km_per_s": 4.8, "lifetime_ps": null, "percent_of_heat": null}, {"branch": 3, "at": "q = (1/11, 0, 0)", "equivalent_wavevectors": 6, "frequency_cm-1": 42, "speed_km_per_s": 6.0, "lifetime_ps": null, "percent_of_heat": null}, {"branch": 1, "at": "q = (1/11, 0, 2/11)", "equivalent_wavevectors": 12, "frequency_cm-1": 36, "speed_km_per_s": 2.3, "lifetime_ps": null, "percent_of_heat": null}], "heat_capacity_weighted_anharmonic_linewidth_percent_of_frequency": 4.4, "cubic_forces_at_classical_thermal_displacements_percent_of_harmonic": 14, "four_phonon_percent_of_heat_carrying_phonons_scattering": 20, "tunnelling_percent_of_conductivity": 25}, "structure": {"cell": {"a": 5.231, "c": 4.961}, "sites": [["Bi", "1a", 0, 0, 0], ["Ti", "1d", "1/3", "2/3", 0.5], ["Sb", "1f", "2/3", "1/3", 0.5], ["O", "6l", 0.0022, 0.3715, 0.2825]], "relaxed_in": "r²SCAN", "starting_structure": "a calculated one, made by putting other elements into a structure from the Materials Project or the Crystallography Open Database and relaxing it with the learned potential PET-OMat"}, "ground_state": {"method": "r²SCAN", "program": "dft", "energy_above_hull_meV_per_atom": 27, "magnetic_order": "none"}, "notes_on_the_results": {"notes": ["Each supercell was also run at half its displacements. The harmonic constants were fitted to the combination of both sets of forces in which the quartic ones cancel.", "In a piezoelectric crystal single modes' lifetimes are sensitive to the dynamical quadrupoles, which are left out. So the listed modes have no lifetimes or shares of the heat, and only the speed is given for the carriers.", "The conductivity would be 25% higher without four-phonon scattering, and 2% lower in the relaxation-time approximation.", "Our own correction for the longest sound waves, which phono3py's mesh samples poorly, gives 5% of the conductivity.", "The grains' walls are taken to scatter every phonon. The conductivity in grains includes 0.45 W/(m K) of tunnelling, which was calculated again with the walls' scattering added to the modes' widths. The values by axis within one grain include tunnelling.", "Tunnelling isn't calculated again for the mean values without four-phonon scattering and with one isotope of each element, but is held at 0.45 W/(m K).", "By the fitted force constants, the lowest optical mode at Γ is 26 cm⁻¹, moving the atoms mostly along c, with 41% of its kinetic energy on Sb, 34% on Bi and 17% on O; and the lowest mode of the waves that double the cell, at L, is 39 cm⁻¹, moving the atoms mostly perpendicular to c, with 85% of its kinetic energy on Bi. Under 40 cm⁻¹ the fit can be off by tens of cm⁻¹, and can hide a weak instability. A mode can be low because its atoms are heavy, so these shares needn't show which atom is held most loosely.", "At 300 K its phonons are strongly damped. Heat then also shifts their frequencies, which is left out, and can change the value by a third or more.", "A separate calculation of its harmonic spectrum, by frozen waves, found no imaginary mode at its own wavevectors.", "The remaining notes are on the crystal's structure and ground state.", "Without spin–orbit coupling, a wide gap in r²SCAN of an oxide of Bi is typically within about 10% of the measured edge of absorption."]}, "run_times": {"this_property": ["Drawing of randomly displaced supercells: 2 s on 4 vCPUs (AMD EPYC).", "r²SCAN single point, 148 runs: from 10 s (27 atoms, 12 k-points) to 27 s (36 atoms, 12 k-points) on 4 vCPUs (AMD EPYC), summing to 42 min.", "r²SCAN single point, 14 runs (45 atoms, 12 k-points): 6 to 11 s each on 16 vCPUs (AMD EPYC), summing to 2.1 min.", "r²SCAN DFPT permittivity and Born charges with their ground state (9 atoms, 150 k-points, further k-points of its own for the field's response): 10 s on 16 vCPUs (AMD EPYC).", "r²SCAN single point, 158 runs: from 7 s (27 atoms, 12 k-points) to 67 s (45 atoms, 12 k-points) on 4 vCPUs (Intel Xeon), summing to 66 min.", "phono3py and FourPhonon, phonon Boltzmann transport with three-phonon scattering and randomly sampled four-phonon processes, after a fit of force constants to given forces (9 atoms, 1,331 three-phonon q-points): 6.2 min on 16 vCPUs (AMD EPYC).", "Together these used 9.5 vCPU-hours."]}}